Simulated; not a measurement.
{"step": "Ru(cyclo[CH2CHCHCHCHCH])(CO)3* → Ru(CO)3* + cyclo[CH2CHCHCHCHCH]*", "face": "Ru(0001)", "about": "Part of a network of reactions for the thermal atomic layer deposition of Ru on itself. The slab was cut from the crystal at rev-vdW-DF2's lattice (a = 2.711, c = 4.276 Å), and is 6.4 Å thick, with its lowest 50% of atoms held. In rev-vdW-DF2's tests of this slab with Cl, CO and an adatom, a finer k-mesh than the energies' moved an energy of adsorption by up to 0.01 eV (0.5%), a wider cell (where the site was the same) by 0.01 eV (0.6%), and more held layers by 0.07 eV (3.3%), where the percentages are of those energies' mean size.", "method": "Plane-wave PAW DFT in our DFT code. rev-vdW-DF2 made the structures and vibrations, from starts that learned potentials proposed, and r²SCAN+rVV10, optB88-vdW and RPBE are single points on those structures. optB88-vdW is close kin to rev-vdW-DF2, so their agreement shows little, and RPBE has no dispersion, so it binds large fragments too weakly. A star marks what is adsorbed. Each fragment is alone in its cell on a clean face, where a film that grows is crowded and rough. Energies are electronic, with no zero-point energy unless they say so. The slab is Ru100, with its lowest 50 atoms held, in a cell of 1.59 nm² by 25 Å, with a dipole correction. Its k-mesh is 2×2 shifted for structures and 3×3 shifted for energies, which are extrapolated from a Gaussian smearing of 0.2 eV. Each energy had a search for lower electronic states. rev-vdW-DF2's also tested for a magnet, and the other methods have spin only where it found one. Wavenumbers are with the slab held still, so by the reduced mass the stretch of a bond to one of its atoms is too low, by up to about half where that atom is much the lighter. Reactants and products are each at their lowest found, and apart, from runs that aren't among those timed here. Atoms count as bonded within 1.22 times the sum of their covalent radii plus 0.1 Å, and hollows of different stacking aren't told apart.", "search": "The learned potential PET-MAD began 32 scans, and refined the lowest, which it also tried at 24 other places. Another learned potential climbed from 32 copies of the lowest tops. DFT tried 3 of the lowest paths, and a lower one may exist. Moves between sites and conformers are taken to be faster than the step. One calculator jumped between all these structures, which is the likely cause of any warning on its trajectory's energy.", "known_errors": ["Against 15 barriers of small molecules on Ru, Rh, Ir and NiAl, derived from measurements (three are those of functionals that match molecular beams, one of them RPBE), the mean absolute error was 0.41 eV (46% of the mean size) in rev-vdW-DF2, 0.50 (55%) in r²SCAN+rVV10, 0.35 (39%) in optB88-vdW and 0.16 (18%) in RPBE. On average rev-vdW-DF2 put the 7 from the gas 0.56 eV (77%) too low, the 5 splittings on the surface 0.29 eV (31%) too low and the 3 recombinations 0.28 eV (22%) too high. In rev-vdW-DF2, 29 differences between them of over 0.2 eV (0.87 on average) were 58% off, and 86% had the right sign. So rev-vdW-DF2 missed our pass mark (0.2 eV and 25%, with differences under 50% off and 85% right in sign). RPBE met it. Trends between faces are barely tested. No measured case had a halogen, a precursor or a large ligand, or was on Mo or a silicide.", "In all 26 whole reactions that were checked against tabulated enthalpies (of metal halides, carbonyls and RuO₄), all four methods put the way from the gaseous precursor to the film too far uphill, by a mean 1.6 to 1.9 eV a molecule (47% to 57% of the mean size). Their spread doesn't show this error, and how it's shared among the steps is unknown.", "A random 162 steps were searched again on PET-MAD alone, about three times as hard and from another seed. In rev-vdW-DF2 its top was over 0.1 eV lower (about 14% of a typical barrier) in 24, and that much higher in 11. Only 10 of the lower ones were converged saddles that lead to the products, and those were at most 0.5 eV lower.", "As a test of the program alone, VASP made r²SCAN+rVV10 single points on the same structures for 1099 steps of smaller fragments without spin. Its barriers differed from our DFT code's by a mean 0.004 eV (0.6% of their mean size), and by at most 0.03."], "outcome": "The top is a saddle that was converged on DFT's forces, with a negative curvature along its mode. DFT relaxations from its two sides gave the structures before and after it. Those could stop at 0.05 eV/Å, so either may be a shelf and no true minimum. The saddle's mode hardly changes the reacting Ru–C distance, so it's mainly another motion, such as a turn, a slide or an approach to the slab.", "top_above_the_reactants_eV": {"rev-vdW-DF2": 0.12, "r²SCAN+rVV10": 0.16, "optB88-vdW": 0.0, "RPBE": 0.01, "range": "0.16 eV, of values near zero (0.16 eV without RPBE)"}, "reaction_energy_eV": {"rev-vdW-DF2": -1.02, "r²SCAN+rVV10": -1.06, "optB88-vdW": -1.04, "RPBE": -1.02, "range": "0.04 eV, 4% of their mean size (0.04 eV without RPBE)", "signs": "agree"}, "rates": {"about": "By transition-state theory, at kT/h over the highest in free energy of the top and the two sides, with no tunnelling, diffusion or count of equivalent paths. Where two fragments meet, a constant is per site, and is to be multiplied by both coverages. The adsorbate's atoms vibrate harmonically on a rigid slab, with imaginary modes and those under 50 cm⁻¹ raised to that, which understates the entropy of what is loosely bound.", "°C": [200, 300, 400], "forward": {"rev-vdW-DF2_zero_point_change_to_the_top_eV": -0.01, "rev-vdW-DF2_prefactor_over_the_top_at_300_°C_per_s": "1.7e+13", "log10_rate_constant_per_s": {"rev-vdW-DF2": [12.1, 12.3, 12.5], "r²SCAN+rVV10": [11.7, 12.0, 12.2], "optB88-vdW": [13.0, 13.1, 13.1], "RPBE": [13.0, 13.1, 13.1], "range": [1.3, 1.1, 0.9], "range_without_RPBE": [1.3, 1.1, 0.9]}}, "backward": {"rev-vdW-DF2_zero_point_change_to_the_top_eV": 0.0, "rev-vdW-DF2_prefactor_over_the_top_at_300_°C_per_s": "2.2e+13", "log10_rate_constant_per_s": {"rev-vdW-DF2": [1.3, 3.4, 4.9], "r²SCAN+rVV10": [0.4, 2.7, 4.3], "optB88-vdW": [1.9, 3.9, 5.3], "RPBE": [2.1, 4.1, 5.5], "range": [1.7, 1.4, 1.2], "range_without_RPBE": [1.5, 1.2, 1.0]}}}, "in_rev-vdW-DF2": {"apart": {"Ru(cyclo[CH2CHCHCHCHCH])(CO)3*": "Ru to 3 Ru; C to 1 Ru (×2); C to 3 Ru (×2); H to 1 Ru; O to 1 Ru (×2); C to 2 Ru", "Ru(CO)3*": "Ru to 3 Ru; C to 3 Ru; C to 1 Ru (×2)", "cyclo[CH2CHCHCHCHCH]*": "C to 1 Ru (×5)"}, "along_the_path": {"before": {"eV_against_the_top_on_the_structures_mesh": -0.11, "parting_Ru1–C6_Å": 2.35, "bonded": "Ru to 3 Ru; C to 1 Ru (×7)"}, "top": {"eV_against_the_top_on_the_structures_mesh": 0.0, "parting_Ru1–C6_Å": 2.49, "bonded": "Ru to 3 Ru; C to 1 Ru (×6)"}, "after": {"eV_against_the_top_on_the_structures_mesh": -0.46, "parting_Ru1–C6_Å": 3.3, "bonded": "Ru to 3 Ru; C to 1 Ru (×7)"}}, "at_the_top": {"bonds_to_the_slab_Å": {"Ru1–Ru(s)": [2.57, 2.64, 2.95], "C2–Ru(s)": [2.15], "C4–Ru(s)": [2.38], "C6–Ru(s)": [2.15], "C11–Ru(s)": [2.17], "C13–Ru(s)": [2.33], "C15–Ru(s)": [2.01]}, "own_bonds_Å": {"C2–C4": 1.45, "Ru1–C6": 2.49, "C4–C6": 1.45, "Ru1–H7": 1.9, "C6–H7": 1.17, "C6–C8": 1.52, "C8–C11": 1.51, "C2–C13": 1.46, "C11–C13": 1.44, "Ru1–C15": 2.12, "C15–O16": 1.19, "Ru1–C17": 1.93, "C17–O18": 1.16, "Ru1–C19": 1.88, "C19–O20": 1.16}, "bader_charge_e": -0.79, "bader_charges_e": {"Ru1": 0.52, "C2": -0.11, "C4": -0.11, "C6": -0.18, "C8": 0.06, "C11": -0.11, "C13": -0.14, "C15": 0.68, "O16": -1.11, "C17": 0.84, "O18": -1.12, "C19": 0.91, "O20": -1.11}, "work_function_eV": {"clean": 5.29, "with_it": 4.95}, "d_band_centre_of_the_bonded_atoms_when_clean_eV": -1.46, "largest_move_of_a_slab_atom_Å": 0.25, "wavenumbers_cm-1": "61i 40 46 66 72 86 94 99 125 161 166 186 228 265 278 299 355 381 387 403 432 450 468 473 486 524 528 542 572 753 780 817 818 861 887 908 933 968 1002 1071 1097 1148 1217 1254 1274 1312 1353 1367 1395 1415 1716 1896 1971 2221 2813 2847 2877 2998 3018 3044", "structure_Å": "Ru1 0.00 0.00 2.17; C2 0.83 4.70 2.13; H3 1.64 5.26 2.61; C4 0.86 3.26 2.18; H5 1.82 2.80 2.46; C6 -0.34 2.46 2.36; H7 -0.14 1.62 3.15; C8 -1.61 3.18 2.79; H9 -2.51 2.59 2.50; H10 -1.65 3.22 3.90; C11 -1.70 4.58 2.23; H12 -2.57 5.15 2.56; C13 -0.49 5.33 2.06; H14 -0.52 6.42 2.25; C15 -2.11 -0.11 1.98; O16 -3.05 -0.14 2.71; C17 1.89 0.04 2.54; O18 2.92 0.00 3.08; C19 -0.17 -1.49 3.30; O20 -0.27 -2.41 4.00; Ru(s) -1.57 -0.08 0.04; Ru(s) 1.33 -0.08 -0.03; Ru(s) -0.08 2.24 0.24; Ru(s) 1.25 4.65 0.02; Ru(s) -1.51 4.68 0.07"}}, "notes": ["Whatever has over nine atoms other than H is in a wider cell than the rest. Each energy is taken against its own cell's clean slab."], "notes_on_the_results": {"doubts": ["Ru(CO)3* has a ligand that touches its Ru only by another atom than the usual C, which is 2.60 Å away."]}, "run_times": ["a search for a fragment's poses with the learned potential PET-MAD (120 atoms): 400 s on 16 vCPUs (AMD EPYC).", "a search for a step's saddles with the learned potential PET-MAD, 2 runs (120 atoms): 1,951 to 3,120 s each on 16 vCPUs (AMD EPYC).", "rev-vdW-DF2 search for a saddle and its ends in our DFT code, with the learned potential PET-MAD choosing the steps, 2 runs (120 atoms): 1,187 to 4,552 s each on 16 vCPUs (AMD EPYC).", "rev-vdW-DF2 relaxation of a slab in our DFT code (100 atoms): 82 s on 16 vCPUs (AMD EPYC).", "rev-vdW-DF2 single point on a slab in our DFT code, with a search for lower electronic states, 3 runs (100 to 120 atoms): 47 to 779 s each on 16 vCPUs (AMD EPYC).", "r²SCAN+rVV10 single point on a slab in our DFT code, with a search for lower electronic states, 2 runs (100 to 120 atoms): 266 to 336 s each on 16 vCPUs (AMD EPYC).", "optB88-vdW single point on a slab in our DFT code, with a search for lower electronic states, 2 runs (100 to 120 atoms): 78 to 119 s each on 16 vCPUs (AMD EPYC).", "RPBE single point on a slab in our DFT code, with a search for lower electronic states, 2 runs (100 to 120 atoms): 54 to 111 s each on 16 vCPUs (AMD EPYC).", "searches for saddles and their ends with a learned potential, and not DFT (120 atoms): 33 s on one shared H100.", "rev-vdW-DF2 force constants of an adsorbate by finite differences in our DFT code, 4 runs (120 atoms): 886 to 1,187 s each on 16 vCPUs (AMD EPYC)."]}